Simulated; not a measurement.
{"series": "Crystals in Cmcm with 2 Al and 2 X in the primitive cell: Hall coefficients", "what_changes": "the element X, and at times its site or the structure's type", "about": "These values are gathered from the members' own records, and the series may have further members that aren't given here. A pair of members is compared in the methods that have both. The methods disagree on it if two put it in opposite orders, each by more than any stated margin, and it's otherwise too close to tell if one is within that margin. Signs are counted likewise. A percentage is null where the mean size is within the margin. Agreement between methods doesn't show that they're right.", "quantities": [{"quantity": "the mean weak-field Hall coefficient at 295 K, for equal mean free paths, in 1e-10 m³/C", "methods_and_checks": ["Plane-wave PAW DFT, on perfect crystals at zero pressure, some of which may really be disordered, or stable only at another pressure or temperature. The main method is r²SCAN. Every method takes the main one's 0 K lattice. The transport is semiclassical, and the scattering isn't calculated: all states are assumed to have equal paths. The mean is a third of the Hall tensor's trace, and is negative for electrons. Our Hall coefficients missed their lab check, which was fixed beforehand for equal paths. In 15 nonmagnetic compounds at room temperature, two of them silicides and none an aluminide, the main method's differed from the measured ones by a median 59%, with one sign wrong, and 5 of 14 elements' signs were wrong too. For equal times the compounds' differed by 57%, with no sign wrong. With the phonons' own scattering they differed by 39%, with no sign wrong, in the 14 that gave a value. Most of the measurements are of films or were read off figures, and three doubtful ones were left out. Other studies of three of our worst misses, which we looked for only afterwards, differ from those used by up to tenfold and lie nearer to ours, so these figures may overstate our errors up to twofold."], "members": [{"member": "YAl (Cmcm)"}, {"member": "ZrAl (Cmcm)", "note": "In HSE06 the program warned of a possible lower state, with a gap or unpaired spins, though true metals can get that warning too. None was searched for. In r²SCAN its ρλ differs 3-fold between directions, so a polycrystal's Hall coefficient can lie far from this mean.", "r²SCAN": 4.93, "PBEsol": 4.95, "LAK": 4.84, "HSE06": 4.96, "r²SCAN with spin–orbit coupling": 4.94}, {"member": "HfAl (Cmcm)", "note": "In HSE06 the program warned of a possible lower state, with a gap or unpaired spins, though true metals can get that warning too. None was searched for. In r²SCAN its ρλ differs 3-fold between directions, so a polycrystal's Hall coefficient can lie far from this mean.", "r²SCAN": 5.18, "PBEsol": 5.01, "LAK": 5.04, "HSE06": 5.42, "r²SCAN with spin–orbit coupling": 5.4}]}, {"quantity": "the mean weak-field Hall coefficient at 295 K, for equal relaxation times, in 1e-10 m³/C", "methods_and_checks": ["Plane-wave PAW DFT, on perfect crystals at zero pressure, some of which may really be disordered, or stable only at another pressure or temperature. The main method is r²SCAN. Every method takes the main one's 0 K lattice. The transport is semiclassical, and the scattering isn't calculated: all states are assumed to have equal times. The mean is a third of the Hall tensor's trace, and is negative for electrons. Our Hall coefficients missed their lab check, which was fixed beforehand for equal paths. In 15 nonmagnetic compounds at room temperature, two of them silicides and none an aluminide, the main method's differed from the measured ones by a median 59%, with one sign wrong, and 5 of 14 elements' signs were wrong too. For equal times the compounds' differed by 57%, with no sign wrong. With the phonons' own scattering they differed by 39%, with no sign wrong, in the 14 that gave a value. Most of the measurements are of films or were read off figures, and three doubtful ones were left out. Other studies of three of our worst misses, which we looked for only afterwards, differ from those used by up to tenfold and lie nearer to ours, so these figures may overstate our errors up to twofold."], "members": [{"member": "YAl (Cmcm)"}, {"member": "ZrAl (Cmcm)", "note": "In HSE06 the program warned of a possible lower state, with a gap or unpaired spins, though true metals can get that warning too. None was searched for. In r²SCAN its ρλ differs 3-fold between directions, so a polycrystal's Hall coefficient can lie far from this mean.", "r²SCAN": 4.31, "PBEsol": 4.43, "LAK": 4.23, "HSE06": 4.38, "r²SCAN with spin–orbit coupling": 4.29}, {"member": "HfAl (Cmcm)", "note": "In HSE06 the program warned of a possible lower state, with a gap or unpaired spins, though true metals can get that warning too. None was searched for. In r²SCAN its ρλ differs 3-fold between directions, so a polycrystal's Hall coefficient can lie far from this mean.", "r²SCAN": 4.16, "PBEsol": 3.98, "LAK": 4.05, "HSE06": 4.44, "r²SCAN with spin–orbit coupling": 4.07}]}, {"quantity": "the mean weak-field Hall coefficient at 295 K, for the phonons' own scattering, in 1e-10 m³/C", "methods_and_checks": ["Plane-wave PAW DFT, on perfect crystals at zero pressure, some of which may really be disordered, or stable only at another pressure or temperature. The main method is r²SCAN. The linearised Boltzmann equation was solved at 295 K, at each functional's own 0 K lattice and without spin–orbit coupling, with harmonic phonons and their couplings from density-functional perturbation theory. It leaves out thermal expansion, anharmonicity, defects and all other scattering. The mean is a third of the Hall tensor's trace, and is negative for electrons. Our Hall coefficients missed their lab check, which was fixed beforehand for equal paths. In 15 nonmagnetic compounds at room temperature, two of them silicides and none an aluminide, the main method's differed from the measured ones by a median 59%, with one sign wrong, and 5 of 14 elements' signs were wrong too. For equal times the compounds' differed by 57%, with no sign wrong. With the phonons' own scattering they differed by 39%, with no sign wrong, in the 14 that gave a value. Most of the measurements are of films or were read off figures, and three doubtful ones were left out. Other studies of three of our worst misses, which we looked for only afterwards, differ from those used by up to tenfold and lie nearer to ours, so these figures may overstate our errors up to twofold."], "members": [{"member": "YAl (Cmcm)"}, {"member": "ZrAl (Cmcm)", "note": "In HSE06 the program warned of a possible lower state, with a gap or unpaired spins, though true metals can get that warning too. None was searched for. In r²SCAN its ρλ differs 3-fold between directions, so a polycrystal's Hall coefficient can lie far from this mean.", "r²SCAN": 5.33, "PBEsol": 5.23, "RPBE": 5.37}, {"member": "HfAl (Cmcm)", "note": "In HSE06 the program warned of a possible lower state, with a gap or unpaired spins, though true metals can get that warning too. None was searched for. In r²SCAN its ρλ differs 3-fold between directions, so a polycrystal's Hall coefficient can lie far from this mean.", "r²SCAN": 4.95, "PBEsol": 4.31, "RPBE": 4.5}]}, {"quantity": "the transverse magnetoresistance at 295 K, in 10 T and for a path of 10 nm, in %", "methods_and_checks": ["Plane-wave PAW DFT, on perfect crystals at zero pressure, some of which may really be disordered, or stable only at another pressure or temperature. The main method is r²SCAN. Every method takes the main one's 0 K lattice. The transport is semiclassical, and the scattering isn't calculated: all states are assumed to have equal paths. It's a mean over three axes at right angles, and has no lab check."], "members": [{"member": "YAl (Cmcm)"}, {"member": "ZrAl (Cmcm)", "note": "In HSE06 the program warned of a possible lower state, with a gap or unpaired spins, though true metals can get that warning too. None was searched for.", "r²SCAN": 0.8, "PBEsol": 0.86, "LAK": 0.74, "HSE06": 0.67, "r²SCAN with spin–orbit coupling": 0.83}, {"member": "HfAl (Cmcm)", "note": "In HSE06 the program warned of a possible lower state, with a gap or unpaired spins, though true metals can get that warning too. None was searched for.", "r²SCAN": 1.1, "PBEsol": 1.2, "LAK": 1.1, "HSE06": 0.95, "r²SCAN with spin–orbit coupling": 0.98}]}]}